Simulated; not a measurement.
{"formula": "MoGeAs", "space_group": "C2/m", "property": "Bader charges", "method": {"name": "r²SCAN, with Bader's analysis of the density", "program": "our DFT code", "known_error": "In our tests on over 100 crystals, our DFT code's and VASP's mean charges of an element differed by 0.01 e in the median, and by about 0.3 e at most, in perchlorates, where our DFT code's match a calculation with all the electrons."}, "notes": ["A Bader charge is not an oxidation state: in a salt it's usually smaller, and in an alloy it also counts how the atoms share the space.", "Our own script averages the atoms' charges, and gives any maximum of the density on a bond between two like atoms of a non-metal or metalloid to those atoms.", "Electrons between the atoms, as in an electride, count as an atom's unless the density has a maximum there."], "values": {"mean_charges_e": {"Mo": 0.57, "Ge": -0.27, "As": -0.3}, "mean_basin_volumes_Å3": {"Mo": 14.9, "Ge": 17.4, "As": 18.2}}, "structure": {"cell": {"a": 9.211, "b": 3.284, "c": 7.697, "beta": 119.68}, "sites": [["Mo", "4i", 0.1542, 0, 0.2022], ["Ge", "4i", 0.3938, 0, 0.0985], ["As", "4i", 0.1451, 0, 0.5366]], "relaxed_in": "r²SCAN", "starting_structure": "a calculated one from the Materials Project"}, "ground_state": {"method": "r²SCAN", "program": "our DFT code", "energy_above_hull_meV_per_atom": 55, "magnetic_order": "none"}, "run_times": {"this_property": ["Our DFT code, r²SCAN single point with Bader charges (6 atoms, 972 k-points): 42 s on 4 vCPUs (AMD EPYC)."]}}